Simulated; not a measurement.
{"material": "amorphous SiO₂/largely crystalline HfO₂ with an oxide layer of Ho, at 10.9×10¹⁴ cations/cm²", "family": "thinner and thicker dipole layers between amorphous silica and largely crystalline hafnia", "design": {"dopant": "Ho", "codopant": null, "share": 50, "cations": 12}, "added_cations_1e14_per_cm2": {"Ho": 10.88}, "method": "Learned potentials made this structure. NEP89 quenched the two films, and PET-MAD relaxed them, and then, with every mass set to 25 u, melted the middle of the stack at 5000 K, held it at 3200 K for 4.5 ps, cooled it to 1400 K in 9 ps and then to 100 K, and relaxed it. r²SCAN in our DFT code at 500 eV (PAW, Γ point, dipole correction) then relaxed it for up to 12 steps, towards 0.12 eV/Å. Atoms tagged 0 stayed where the potentials put them, and those tagged 2 moved as one body. The undoped stacks' and crystalline oxides' values were calculated beforehand in our DFT code, with the same PAW files. A threshold shift is the vacuum step of a blank, which is the same stack with a layer of HfO₂, less this stack's. The learned potential is poor for open 4f shells, so it melted Y in place of Ho, and only the DFT relaxation tells the two apart. There Ho is trivalent, with its 4f electrons held in the core, so their levels are left out of the gap. The blank's layer has as many cations as this one. What HSE06 adds to the blank is taken from a blank with eight. No cell was tested for whether bonds still join the silica to the hafnia.", "check_against_measurements": "At this dose the method failed its check. With La, Al and Y, mean shifts from the blank were 0.37 V off, where predicting no shift gives 0.29, though the three came out in the measured order. From the stack with no layer, which wasn't the check's zero, they were 0.20 V off. The measured values were interpolated or scaled from other doses, and the other elements and quantities are unchecked at this one. No measured shift was compared for Ho.", "limits": "There is no silicon channel, gate metal or fixed charge, and the layer was put at the interface by hand. The potentials have no explicit long-range electrostatics. PET-MAD's energies favour large dipoles more than r²SCAN's do, so it probably exaggerates differences between layers. The slab's free faces can set its gap. The melt's height is fixed by an assumed volume for each oxide, which the added thickness mostly repeats.", "note": "This is one small glass. Its step scatters from glass to glass by 0.6 to 1.2 V, depending on the layer, so only the mean of many is a prediction. A state's shares are as our DFT code divides it among the atoms, and another division would give other shares.", "caution": "Some of these results are doubtful; see the notes after them.", "zero_of_the_shifts": "The blank only adds HfO₂ to HfO₂, which should shift nothing, yet its vacuum step lies 0.41 ± 0.05 V from that of the stack with no layer, for an unknown cause. So the zero of these shifts is unsure by about that much, and those from the blank were mostly more negative than the measured ones.", "threshold_shift_of_all_cells_V": {"mean": -0.715, "standard_error": 0.075, "cells": 128, "mean_from_the_stack_with_no_layer": -0.305}, "r2SCAN": {"vacuum_step_hafnia_less_silica_eV": 0.318, "slab_gap_eV": 3.916, "highest_filled_state_shares": {"O": 0.95, "Si": 0.01, "Hf": 0.02, "Ho": 0.02}, "lowest_empty_state_shares": {"O": 0.71, "Si": 0.26, "Hf": 0.01, "Ho": 0.03}, "threshold_shift_V": -1.869, "largest_force_left_eV_per_angstrom": 0.401, "dopants": {"Ho": {"effective_coordination_number": 5.28, "oxygen_bond_angstrom": 2.249, "share_of_its_oxygens_on_Si": 0.36, "share_of_its_oxygens_on_Hf": 0.68}}, "Si_O_Si_bridges": 39, "oxygens_on_one_Si": 17, "O_O_bonds": 0}, "structure_from_the_learned_potentials": {"cell_angstrom": [10.5, 10.5, 30.0], "elements": "O Si Si O O O Si O O O O Si O Si Si O Si Si O O O Si Si O O O O O O O O O Si O O O Si Si O O O Si O O O O Si O Si O Si O O O O Si O O Si Si O O Si Si O O Si O Si O O O Hf O O Hf O O Hf O O O Hf Hf Hf O O Hf O O Hf O O Hf O O O Hf O O O O O O Hf Hf O O O O O O O O O O O Hf Hf O O O O O O Hf Hf O O Hf O O Hf Hf Hf O O O O Hf O Hf Hf Hf O O O O O O Ho O Ho Ho O O Ho O Ho Ho O O Ho Ho Ho O O Ho Ho O O O O Ho", "tags": "110111100111101011111011101101111001010000000011000001100111110010010000122122112221122122111222111111122111211212221221112122122211222221111221111111111111111111111111111111", "positions_angstrom": [[1.082, 2.46, 9.651], [1.569, 7.979, 9.161], [0.545, 3.571, 8.62], [3.763, 4.07, 16.309], [8.634, 1.428, 14.123], [7.479, 2.573, 12.023], [7.264, 2.535, 10.398], [4.433, 6.752, 5.033], [5.133, 9.379, 5.529], [10.158, 5.974, 11.859], [4.861, 5.501, 9.32], [9.984, 6.082, 10.313], [0.222, 9.246, 12.677], [8.955, 9.348, 6.669], [6.347, 8.123, 13.684], [5.259, 4.156, 5.089], [0.852, 10.146, 16.646], [0.647, 9.954, 11.35], [8.507, 1.764, 9.671], [5.936, 1.678, 10.01], [3.771, 2.272, 13.834], [8.358, 6.497, 7.923], [3.654, 9.197, 11.092], [4.09, 4.826, 13.065], [2.235, 3.336, 11.835], [4.256, 7.725, 7.47], [8.57, 6.406, 9.531], [10.124, 2.69, 12.109], [6.817, 6.023, 7.847], [4.774, 7.673, 13.692], [1.874, 10.258, 15.392], [0.556, 1.207, 17.115], [5.786, 0.218, 9.282], [9.848, 2.943, 7.645], [9.446, 10.3, 7.883], [4.521, 10.099, 10.063], [4.066, 5.213, 5.467], [1.024, 2.404, 11.311], [5.896, 3.523, 7.499], [5.955, 1.586, 5.574], [10.474, 4.151, 5.356], [6.244, 3.152, 5.953], [1.408, 8.662, 7.706], [2.59, 8.597, 5.466], [10.284, 9.016, 5.744], [8.441, 7.936, 7.243], [3.039, 3.588, 13.251], [10.5, 4.709, 9.625], [6.064, 0.06, 6.187], [7.864, 3.404, 5.767], [1.165, 8.214, 6.173], [2.559, 4.74, 5.019], [1.379, 4.453, 7.522], [7.271, 10.01, 9.435], [2.225, 6.508, 16.793], [1.242, 4.994, 5.971], [0.971, 6.608, 6.002], [2.54, 6.69, 9.072], [8.802, 2.755, 13.135], [8.778, 0.179, 9.324], [9.866, 10.126, 10.375], [6.938, 4.057, 9.837], [9.262, 3.897, 6.431], [3.867, 6.323, 8.26], [1.98, 9.133, 10.39], [5.434, 0.229, 7.687], [4.122, 8.143, 5.872], [0.219, 7.437, 9.743], [6.134, 4.733, 8.56], [9.126, 5.378, 7.073], [7.634, 10.082, 6.03], [3.843, 5.244, 7.066], [1.912, 10.051, 20.837], [5.58, 7.596, 23.164], [5.579, 10.319, 22.971], [2.125, 5.22, 20.862], [9.08, 7.595, 23.163], [7.332, 5.109, 24.925], [0.784, 5.49, 17.632], [2.01, 3.284, 20.317], [9.082, 10.319, 22.971], [0.329, 2.669, 24.975], [9.08, 3.816, 24.552], [5.56, 5.659, 20.435], [5.311, 0.43, 17.09], [3.829, 5.11, 24.926], [9.078, 2.345, 23.163], [3.208, 8.967, 14.47], [3.829, 7.918, 24.978], [7.329, 2.668, 24.981], [7.699, 2.462, 19.647], [9.539, 3.376, 20.048], [9.96, 6.371, 18.834], [9.081, 9.066, 24.554], [0.33, 7.918, 24.977], [0.331, 10.36, 24.928], [9.81, 9.695, 16.232], [3.125, 7.831, 18.259], [1.903, 4.081, 14.328], [2.055, 0.873, 19.34], [5.949, 5.728, 16.251], [3.82, 1.797, 17.595], [0.314, 1.077, 21.298], [0.329, 5.11, 24.926], [2.08, 3.816, 24.552], [9.117, 10.334, 20.889], [5.151, 6.76, 18.763], [2.202, 6.27, 19.199], [7.33, 10.358, 24.928], [4.651, 10.358, 15.249], [7.802, 9.153, 19.958], [9.082, 5.069, 22.968], [10.201, 5.333, 16.005], [2.081, 10.318, 22.971], [5.58, 5.07, 22.969], [5.58, 2.345, 23.165], [7.43, 1.088, 21.27], [5.58, 3.816, 24.552], [7.329, 6.481, 23.452], [4.959, 9.296, 18.289], [1.146, 3.53, 17.827], [0.436, 6.096, 21.39], [2.08, 2.344, 23.163], [5.781, 1.391, 19.171], [3.83, 2.669, 24.978], [3.83, 1.229, 23.454], [6.115, 7.805, 17.142], [7.33, 7.918, 24.979], [2.079, 5.07, 22.969], [2.08, 9.066, 24.553], [3.84, 6.156, 21.37], [7.171, 6.528, 21.295], [0.329, 6.48, 23.451], [5.581, 9.066, 24.554], [0.328, 1.23, 23.453], [2.08, 7.596, 23.161], [3.83, 10.36, 24.929], [0.151, 9.12, 20.348], [1.368, 9.044, 17.739], [0.475, 2.171, 19.237], [9.202, 0.956, 19.084], [7.329, 1.23, 23.454], [3.829, 6.481, 23.451], [3.697, 2.184, 19.636], [3.217, 8.787, 20.126], [6.231, 1.914, 15.881], [9.406, 7.281, 14.383], [7.93, 7.172, 17.445], [3.871, 0.922, 21.226], [8.681, 4.126, 13.939], [5.688, 10.024, 20.483], [4.118, 7.988, 16.285], [5.714, 1.142, 13.908], [9.068, 9.278, 14.096], [6.951, 7.963, 15.18], [7.758, 2.921, 17.711], [5.57, 3.832, 17.351], [4.151, 7.713, 10.915], [2.323, 2.539, 16.082], [9.379, 8.432, 18.385], [7.143, 10.063, 17.022], [6.952, 6.995, 12.681], [8.149, 5.907, 15.447], [3.77, 5.95, 15.28], [8.984, 5.447, 20.629], [1.398, 0.854, 11.572], [6.8, 9.655, 13.294], [0.464, 5.922, 13.866], [8.458, 1.27, 16.508], [2.203, 7.296, 14.157], [7.03, 4.285, 20.01], [3.48, 9.776, 12.568], [4.518, 4.02, 19.494], [5.211, 6.164, 11.8]]}, "structure_after_r2SCAN": {"cell_angstrom": [10.5, 10.5, 30.0], "elements": "O Si Si O O O Si O O O O Si O Si Si O Si Si O O O Si Si O O O O O O O O O Si O O O Si Si O O O Si O O O O Si O Si O Si O O O O Si O O Si Si O O Si Si O O Si O Si O O O Hf O O Hf O O Hf O O O Hf Hf Hf O O Hf O O Hf O O Hf O O O Hf O O O O O O Hf Hf O O O O O O O O O O O Hf Hf O O O O O O Hf Hf O O Hf O O Hf Hf Hf O O O O Hf O Hf Hf Hf O O O O O O Ho O Ho Ho O O Ho O Ho Ho O O Ho Ho Ho O O Ho Ho O O O O Ho", "tags": "110111100111101011111011101101111001010000000011000001100111110010010000122122112221122122111222111111122111211212221221112122122211222221111221111111111111111111111111111111", "positions_angstrom": [[1.161, 2.388, 9.494], [1.552, 7.934, 9.142], [0.545, 3.571, 8.62], [4.012, 4.031, 15.975], [9.139, 1.33, 13.856], [7.58, 2.36, 11.92], [7.275, 2.496, 10.324], [4.433, 6.752, 5.033], [5.133, 9.379, 5.529], [10.255, 5.955, 11.869], [4.856, 5.475, 9.289], [9.992, 6.058, 10.338], [0.277, 9.207, 12.641], [8.955, 9.348, 6.669], [6.656, 8.101, 13.267], [5.259, 4.156, 5.089], [1.322, 10.061, 16.282], [0.677, 9.928, 11.329], [8.485, 1.762, 9.53], [5.923, 1.657, 9.996], [3.972, 2.166, 13.517], [8.358, 6.497, 7.923], [3.71, 9.12, 10.93], [4.423, 4.678, 12.688], [2.446, 3.24, 11.539], [4.256, 7.725, 7.47], [8.578, 6.353, 9.524], [10.268, 2.722, 11.846], [6.817, 6.023, 7.847], [5.105, 7.588, 13.328], [2.313, 10.252, 15.024], [1.002, 1.131, 16.686], [5.802, 0.2, 9.263], [9.848, 2.943, 7.645], [9.446, 10.3, 7.883], [4.478, 10.088, 9.901], [4.066, 5.213, 5.467], [1.175, 2.337, 11.139], [5.896, 3.523, 7.499], [5.955, 1.586, 5.574], [10.474, 4.151, 5.356], [6.244, 3.152, 5.953], [1.408, 8.662, 7.706], [2.59, 8.597, 5.466], [10.284, 9.016, 5.744], [8.441, 7.936, 7.243], [3.304, 3.508, 12.903], [10.508, 4.675, 9.645], [6.064, 0.06, 6.187], [7.864, 3.404, 5.767], [1.165, 8.214, 6.173], [2.559, 4.74, 5.019], [1.379, 4.453, 7.522], [7.28, 9.992, 9.436], [2.183, 6.379, 16.006], [1.242, 4.994, 5.971], [0.971, 6.608, 6.002], [2.49, 6.627, 9.004], [8.991, 2.644, 12.899], [8.785, 0.166, 9.32], [9.896, 10.159, 10.361], [6.928, 4.039, 9.834], [9.262, 3.897, 6.431], [3.867, 6.323, 8.26], [2.01, 9.06, 10.352], [5.434, 0.229, 7.687], [4.122, 8.143, 5.872], [0.192, 7.416, 9.713], [6.134, 4.733, 8.56], [9.126, 5.378, 7.073], [7.634, 10.082, 6.03], [3.843, 5.244, 7.066], [2.422, 9.9, 20.278], [6.072, 7.4, 22.594], [6.071, 10.124, 22.401], [2.596, 5.044, 20.294], [9.572, 7.4, 22.593], [7.824, 4.914, 24.356], [1.044, 5.251, 17.074], [2.589, 3.107, 19.805], [9.574, 10.123, 22.401], [0.821, 2.473, 24.406], [9.572, 3.621, 23.982], [6.077, 5.348, 20.062], [5.968, 0.306, 16.635], [4.321, 4.915, 24.356], [9.57, 2.15, 22.593], [3.573, 8.863, 14.202], [4.321, 7.723, 24.408], [7.822, 2.472, 24.411], [8.157, 2.305, 19.202], [10.045, 3.287, 19.442], [10.346, 6.227, 18.321], [9.573, 8.87, 23.984], [0.822, 7.722, 24.407], [0.823, 10.165, 24.358], [10.303, 9.565, 16.001], [3.435, 7.643, 17.812], [2.25, 4.088, 14.004], [2.577, 0.711, 18.788], [6.237, 5.547, 15.684], [4.371, 1.673, 17.08], [0.824, 0.912, 20.737], [0.821, 4.915, 24.356], [2.573, 3.62, 23.982], [9.632, 10.169, 20.318], [5.588, 6.438, 18.351], [2.626, 5.988, 18.53], [7.822, 10.163, 24.358], [5.091, 10.167, 14.92], [8.318, 9.004, 19.369], [9.574, 4.874, 22.398], [10.332, 4.918, 15.574], [2.573, 10.123, 22.401], [6.073, 4.874, 22.4], [6.073, 2.149, 22.595], [7.904, 0.847, 20.738], [6.073, 3.621, 23.983], [7.822, 6.285, 22.882], [5.678, 9.102, 17.741], [1.625, 3.371, 17.355], [0.93, 5.93, 20.815], [2.573, 2.149, 22.593], [6.304, 1.116, 18.671], [4.322, 2.473, 24.408], [4.322, 1.034, 22.884], [6.39, 7.381, 16.751], [7.823, 7.722, 24.41], [2.571, 4.874, 22.399], [2.572, 8.87, 23.983], [4.3, 5.951, 20.805], [7.658, 6.412, 20.718], [0.821, 6.284, 22.881], [6.073, 8.871, 23.984], [0.821, 1.034, 22.883], [2.572, 7.401, 22.591], [4.322, 10.164, 24.359], [0.661, 8.97, 19.773], [1.924, 8.942, 17.306], [0.983, 2.035, 18.768], [9.668, 0.875, 18.583], [7.821, 1.035, 22.884], [4.322, 6.285, 22.882], [4.24, 1.975, 19.11], [3.734, 8.615, 19.56], [6.513, 1.952, 15.346], [9.8, 7.274, 14.408], [8.264, 7.009, 16.967], [4.366, 0.691, 20.679], [8.65, 3.984, 13.652], [6.234, 9.813, 19.966], [4.376, 7.712, 15.939], [5.919, 1.07, 13.512], [9.153, 9.235, 14.152], [7.275, 7.89, 14.75], [8.054, 2.922, 17.32], [5.908, 3.637, 16.759], [4.239, 7.662, 10.653], [2.786, 2.364, 15.658], [9.761, 8.237, 17.838], [7.842, 10.29, 16.2], [7.246, 7.008, 12.229], [8.416, 5.754, 14.948], [4.007, 5.776, 14.81], [9.47, 5.282, 20.129], [1.499, 0.798, 11.483], [7.045, 9.647, 12.919], [0.848, 6.021, 13.772], [9.09, 1.465, 16.098], [2.604, 7.255, 13.622], [7.575, 3.944, 20.08], [3.713, 9.761, 12.379], [5.192, 3.747, 18.971], [5.434, 6.178, 11.544]]}, "notes_on_the_results": {"known_limit": "Where our DFT code holds a lanthanide's 4f shell in the core, it uses pslibrary's PAW files with an added f projector. That projector was set by agreement with VASP, so a repeat in VASP isn't wholly independent. "}, "run_times": ["melt and quench of 2 cells with the learned potential PET-MAD, 64 runs (174 atoms): 2,765 to 5,926 s each on 4 vCPUs (AMD EPYC, Intel Xeon).", "r²SCAN relaxation in our DFT code, 128 runs (174 atoms): 174 to 1,104 s each on 16 vCPUs (AMD EPYC, Intel Xeon).", "HSE06 single point in our DFT code, 4 runs (174 atoms): 585 to 1,023 s each on 16 vCPUs (AMD EPYC, Intel Xeon)."]}